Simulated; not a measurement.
{"formula": "Na3Pd3RhO8", "space_group": "C2/m", "property": "relaxed structure and formation energy", "method": {"name": "r²SCAN", "program": "dft", "known_error": "On oxides and halides in our tests, it missed measured formation enthalpies by 0.07 eV per atom and volumes by 1% on average. Its competing phases and elements may have used any of our builds. Put on one zero, their energies agreed within 0.13 meV per atom in nine of ten, but about one magnetic run in fifty ended in another state."}, "notes": ["DFT took every step of the relaxation. No distortion of lower symmetry was looked for, except any that an order of spins or orbitals brings, so the crystal may be unstable against one.", "The hull is built from a list of measured and predicted phases of these elements, in the same method. Most of those were relaxed by a learned potential and then loosely by DFT, which in a few left the potential's cell as it was.", "In our tests the cohesive energies of 22 transition metals missed by 0.4 eV per atom on average, and a compound carries its elements' errors in proportion.", "A label such as Na1 counts that element's sites, in the structure's order.", "The formation energy is relative to bcc Na, fcc Pd (ferromagnetic in r²SCAN, unlike the real metal; the moments lower that metal by about 10 meV per Pd atom), fcc Rh and O₂ molecules.", "Our list of phases has no other structure of this formula, so none was compared."], "caution": "Some of these results are doubtful; see the notes after them.", "values": {"formation_energy_eV_per_atom": -0.99, "energy_above_hull_meV_per_atom": 87, "cohesive_energy_eV_per_atom": 3.9, "band_gap_eV": 0.0, "states_at_fermi_level_per_eV_per_atom": 0.16, "unenhanced_sommerfeld_coefficient_mJ_per_K2_per_mol_of_atoms": 0.38, "density_g_per_cm3": 5.68, "volume_Å3_per_atom": 12.06, "magnetic_order": "none", "dimensions_of_bonding": 3, "is_polar": false, "nearest_neighbours_Å": {"Pd–O": 2.0, "Rh–O": 2.06, "Na–O": 2.21}, "neighbours": {"Na1": "6 O (2 at 2.21 and 4 at 2.40 Å) [NaO₆ octahedron, angles 74 to 106°]", "Na2": "6 O (2 at 2.33, 2 at 2.34 and 2 at 2.81 Å) [NaO₆ octahedron, uneven bonds, angles 76 to 104°]", "Pd1": "6 O (4 at 2.00 and 2 at 2.66 Å) [PdO₄ square, angles 85 to 95°]", "Pd2": "6 O (2 at 2.03 and 4 at 2.05 Å) [PdO₆ octahedron, angles 79 to 101°]", "Rh": "6 O (4 at 2.06 and 2 at 2.09 Å) [RhO₆ octahedron, angles 78 to 102°]", "O1": "2 Pd at 2.05 Å, 1 Rh at 2.09 Å and 2 Na at 2.34 Å", "O2": "3 Pd (2 at 2.03 and 1 at 2.66 Å) and 3 Na (1 at 2.21 and 2 at 2.33 Å)", "O3": "2 Pd at 2.00 and 2.05 Å, 1 Rh at 2.06 Å and 2 Na at 2.40 and 2.81 Å"}, "shortest_distances_of_other_pairs_Å": {"Na–Na": 3.02, "Pd–Pd": 3.02, "Pd–Rh": 3.02, "Na–Pd": 3.1, "Na–Rh": 3.1}, "lowest_mixture_of_other_formulas": [{"formula": "Na2PdO3", "space_group": "Fddd", "share_of_atoms": 0.48, "formation_energy_eV_per_atom": -1.252, "structure_is_by_analogy": true}, {"formula": "NaPd3O4", "space_group": "Pm-3n", "share_of_atoms": 0.32, "formation_energy_eV_per_atom": -0.891, "structure_is_from": "the Materials Project"}, {"formula": "RhO2", "space_group": "P4_2/mnm", "share_of_atoms": 0.2, "formation_energy_eV_per_atom": -0.956, "structure_is_from": "the Materials Project"}], "energy_above_that_mixture_meV_per_atom": 87}, "structure": {"cell": {"a": 11.214, "b": 6.036, "c": 6.197, "beta": 120.36}, "sites": [["Na", "2a", 0, 0, 0], ["Na", "4e", 0.25, 0.25, 0], ["Pd", "2d", 0, 0.5, 0.5], ["Pd", "4f", 0.25, 0.25, 0.5], ["Rh", "2c", 0, 0, 0.5], ["O", "4i", 0.2154, 0, 0.6852], ["O", "4i", 0.2253, 0, 0.2616], ["O", "8j", 0.0382, 0.256, 0.3247]], "relaxed_in": "r²SCAN", "before_relaxation": {"source": "a calculated one from the Alexandria database", "space_group": "C2/m", "cell": {"a": 11.316, "b": 6.177, "c": 6.34, "beta": 121.19}, "sites": [["Na", "2a", 0, 0, 0], ["Na", "4e", 0.25, 0.25, 0], ["Pd", "2d", 0, 0.5, 0.5], ["Pd", "4f", 0.25, 0.25, 0.5], ["Rh", "2c", 0, 0, 0.5], ["O", "4i", 0.2149, 0, 0.688], ["O", "4i", 0.231, 0, 0.268], ["O", "8j", 0.034, 0.2539, 0.3233]]}}, "notes_on_the_results": {"notes": ["The states at the Fermi level are averaged over about 0.1 eV. Its bands overlap so little that this average may be what gives it most of them, so they and the Sommerfeld coefficient are only rough.", "Through its 6 O, each Na shares edges with 4 Na, 4 Pd and 2 Rh, and corners with 6 Pd. Through its 6 O, each Pd shares edges with 4 Na, 4 Pd and 2 Rh, and corners with 6 Na. Through its 6 O, Rh shares edges with 6 Na and 6 Pd.", "No lower state came from starting with parallel or opposed spins.", "It has no gap, as the valence and conduction bands overlap, by at least 0.09 eV.", "Its bands, in r²SCAN, touch or overlap only slightly, and that functional can close a real gap."]}, "run_times": {"relaxation_and_ground_state": ["The learned potential PET-MAD, first guess at the structure, which DFT may not use (15 atoms): 13 s on 4 vCPUs (AMD EPYC).", "r²SCAN single point, 5 runs (15 atoms): from 17 s (48 k-points, spin-polarised) to 23 s (196 k-points, light settings) on 4 vCPUs (Intel Xeon), summing to 99 s.", "r²SCAN single point, 26 runs: from 8 s (15 atoms, 162 k-points, spin-polarised, light settings) to 62 s (30 atoms, 256 k-points, spin-polarised) on 16 vCPUs, summing to 9.4 min.", "r²SCAN relaxation, 4 runs (15 atoms): from 17 s (72 k-points, spin-polarised, 9 steps) to 65 s (6×6×6 k-mesh, spin-polarised, 10 steps) on 16 vCPUs (Intel Xeon), summing to 2.3 min.", "r²SCAN single point with band energies, 3 runs (15 atoms, 245 k-points): from 5 s (bands at 10 k-points) to 45 s (bands at 1,224 k-points) on 16 vCPUs, summing to 78 s.", "Together these used 3.6 vCPU-hours."]}}